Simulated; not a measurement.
{"formula": "C6H6Br3N", "space_group": "P2_1/m", "property": "lattice thermal conductivity", "of": {"temperature_K": 600}, "method": {"name": "the phonons' Boltzmann equation with three-phonon, four-phonon and isotope scattering, and wave-like tunnelling between branches, on forces from r²SCAN+rVV10", "program": "The DFT code, phono3py 4.13 and FourPhonon 1.3, with our own scripts for the force constants", "known_error": "In our tests near 300 K, some in PBEsol, crystals that were too anharmonic for this method or had imaginary modes came out at 0.3 to 4 times the measured value."}, "notes": ["An element's sites are numbered in the order in which the structure lists them.", "Wavevectors q are in the reciprocal axes of the conventional cell.", "The remaining notes are on the crystal's structure and ground state.", "In a crystal of molecules, the gap in r²SCAN+rVV10 was typically 35 to 45% narrower than by G₀W₀ in our tests."], "caution": "Some of these results are doubtful; see the notes after them.", "values": {"conductivity_W_per_m_K": null}, "structure": {"cell": {"a": 8.303, "b": 6.491, "c": 8.462, "beta": 106.76}, "sites": [["C", "2e", 0.0025, 0.25, 0.4815], ["C", "2e", 0.065, 0.25, 0.6521], ["C", "2e", 0.1129, 0.25, 0.3854], ["C", "2e", 0.2377, 0.25, 0.7258], ["C", "2e", 0.2848, 0.25, 0.4617], ["C", "2e", 0.3497, 0.25, 0.6322], ["H", "2e", 0.0628, 0.25, 0.2522], ["H", "2e", 0.4346, 0.25, 0.9435], ["H", "2e", 0.484, 0.25, 0.6919], ["H", "2e", 0.868, 0.25, 0.422], ["H", "4f", 0.2653, 0.1181, 0.9529], ["N", "2e", 0.3026, 0.25, 0.9045], ["Br", "2e", 0.4371, 0.25, 0.3321], ["Br", "2e", 0.7054, 0.25, 0.0603], ["Br", "2e", 0.9184, 0.25, 0.787]], "relaxed_in": "r²SCAN+rVV10", "starting_structure": "a measured one from the Crystallography Open Database"}, "ground_state": {"method": "r²SCAN+rVV10", "program": "dft", "energy_above_hull_meV_per_atom": 183, "magnetic_order": "none"}, "notes_on_the_results": {"notes": ["The conductivity isn't settled, since the calculation gives its phonons a mean width of 34.0% of their frequencies, counting none as over 100%, which is too wide for the method, whose limit is 8%. That width may be the method's error, since the crystal has stiff bonds, with phonons up to 3239 cm⁻¹, and where such bonds swing, as in a molecular ion, this method can overstate four-phonon scattering. Without four-phonon scattering, whose calculated rates are unsure once they are so high, the mean width would be 4.6%. The fitted force constants give no imaginary phonon.", "Much of the heat would pass by tunnelling between modes, which this method overestimates in a crystal of weakly bound layers, chains or molecules. The solution itself came to 2.24 W/(m K), as a mean over directions. That and the figures below may be far off, and count as no values. In our tests, crystals that were too anharmonic mostly came out at 0.4 to 0.9 times their measured conductivities, but CuI at 4 times. The force constants were fitted to the forces in 70 randomly displaced supercells, with Born charges found by perturbation theory with r²SCAN.", "By direction, the solution came to 2.90 W/(m K) along a, 1.74 along b and 2.01 along c, and its principal values are 1.74, 2.01 and 2.97. The lowest lies along b. The lowest isn't settled, since much of it is tunnelling between modes, which this method overestimates across weakly bound layers or chains. The middle principal value, 2.01, may be too high, since 94% of it is tunnelling between modes, which this method overestimates across weakly bound chains or molecules.", "The heat capacity is 2.00 MJ/(m³ K). In displacements as large as classical thermal motion's, the cubic forces are 18% of the harmonic ones. The strongest bonds set that figure, which says little of a loosely held atom. Over all the modes, most of which carry little heat, the phonons' widths are on average 34.0% of their frequencies, and would be 4.6% without four-phonon scattering. Four-phonon collisions make 47% of the scattering of those that carry the heat.", "Half of the heat is carried by phonons below 32 cm⁻¹, and nine tenths below 79, in a spectrum that reaches 3239 and whose widest gap runs from 1622 to 2912. Half is carried by free paths of over 1.7 nm, in modes that hold 1.7% of the heat capacity. Half is carried by phonons that are faster than 1.5 km/s, and half by those that live longer than 1.3 ps. These medians follow whichever modes still carry the heat, so more scattering can raise them.", "By frequency, 20% of the heat is carried below 20 cm⁻¹, and from there, in steps of 10 cm⁻¹, the shares are 25, 19, 13, 8, 2, 4, 3 and 2%, with 4% above 100. By branch, counted from the lowest at each wavevector, the first 6 carry 23, 21, 12, 8, 5 and 6%, and the other 90 together 25%.", "These are the 8 modes with the largest shares of the heat on this mesh of 175 wavevectors, each with its number of equivalent wavevectors, its frequency, speed and lifetime, and their joint share: branch 2 at q = (1/5, 1/7, −1/5), ×4, 24 cm⁻¹, 2.1 km/s, 2.2 ps, 2.9%; branch 2 at q = (0, 0, 1/5), ×2, 18 cm⁻¹, 2.1 km/s, 3.8 ps, 2.8%; branch 1 at q = (1/5, 2/7, 0), ×4, 19 cm⁻¹, 1.9 km/s, 3.0 ps, 2.4%; branch 2 at q = (1/5, 0, 0), ×2, 16 cm⁻¹, 1.9 km/s, 3.5 ps, 2.2%; branch 3 at q = (0, 3/7, 1/5), ×4, 30 cm⁻¹, 2.0 km/s, 2.7 ps, 2.1%; branch 2 at q = (1/5, 1/7, 1/5), ×4, 26 cm⁻¹, 1.9 km/s, 2.3 ps, 1.9%; branch 1 at q = (1/5, 1/7, 0), ×4, 17 cm⁻¹, 1.9 km/s, 1.8 ps, 1.9%; branch 1 at q = (1/5, 3/7, 0), ×4, 22 cm⁻¹, 1.7 km/s, 2.6 ps, 1.5%. The modes nearest Γ also stand for the longer waves that the mesh misses, so their shares, and those of the lowest frequencies, depend on the mesh. The four-phonon rates are sampled at random, so the lifetime and share of a mode that is scattered mostly that way can be far off.", "It would be 12% higher without four-phonon scattering, the same with one isotope of each element, and the same by relaxation times, which treat every collision as resisting the flow. Tunnelling between modes gives 95% of it, or 2.1 W/(m K), which is left out of the shares of the heat above. In grains of 100 nm, whose walls scatter every phonon, it is 2.24 W/(m K), or 100% as much. That includes 2.1 W/(m K) of tunnelling, which was calculated again with the walls' scattering added to the modes' widths. Of the heat in those grains, tunnelling aside, half is carried below 32 cm⁻¹ and nine tenths below 79, and the lowest three branches carry 55%. Tunnelling isn't calculated again for the mean values without four-phonon scattering and with one isotope of each element, but is held at 2.1 W/(m K).", "By the fitted force constants, the lowest optical mode at Γ is 27 cm⁻¹, with 72% of its kinetic energy on Br (24% on Br3 and 24% on Br1) and 21% on C; and the lowest mode of the waves that double the cell, at q = (1/2, 0, 0), is 8 cm⁻¹, moving the atoms mostly along b, with 79% of its kinetic energy on Br (42% on Br1 and 36% on Br2) and 12% on C. Under 40 cm⁻¹ the fit can be off by tens of cm⁻¹, and can hide a weak instability. A mode can be low because its atoms are heavy, so these shares needn't show which atom is held most loosely.", "At 600 K its phonons are strongly damped. Heat then also shifts their frequencies, which is left out, and can change the value by a third or more. The widths and the four-phonon share may be too high, and the conductivity too low, since the crystal has stiff bonds, with phonons up to 3239 cm⁻¹, and where such bonds swing, as in a molecular ion, this method can overstate four-phonon scattering. Hydrogen's zero-point motion is large, and its effect on the force constants is left out. In our test, r²SCAN gave LiH 1.5 times its measured conductivity, and NaH 3 times a pressed pellet's.", "In its harmonic spectrum, by frozen waves, a mode at Γ or on the zone's boundary is too soft, beside the calculation's noise, to be sure of its frequency or that it's real."]}, "run_times": {"this_property": ["Drawing of randomly displaced supercells: 3 s on 4 vCPUs (AMD EPYC).", "r²SCAN+rVV10 single point, 74 runs: from 4 s (96 atoms, 4 k-points) to 34 s (160 atoms, 4 k-points) on 16 vCPUs, summing to 18 min.", "r²SCAN DFPT permittivity and Born charges with their ground state (32 atoms, 24 k-points, further k-points of its own for the field's response): 26 s on 16 vCPUs (Intel Xeon).", "phono3py and FourPhonon, phonon Boltzmann transport with three-phonon scattering and randomly sampled four-phonon processes, after a fit of force constants to given forces (32 atoms, 175 three-phonon q-points): 16 min on 16 vCPUs (AMD EPYC).", "Together these used 8.9 vCPU-hours."]}}